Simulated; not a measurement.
{"formula": "Mn2CoAu", "space_group": "P4/mmm", "property": "altermagnetism and spin splitting", "method": {"name": "r²SCAN", "program": "dft", "known_error": "Its classing of a given order agreed with a second analysis for all 137 antiferromagnets in our tests, so it is as sure as the calculated order and structure."}, "notes": ["These values belong to the calculated collinear order, which may well not be the real one, and another order would have others.", "The values leave out spin–orbit coupling.", "The remaining notes are on the crystal's structure and ground state.", "r²SCAN puts the magnetic metals Cr, Fe and Co too low in energy beside many of their compounds, so one that has been made can seem unstable, most of all where that element is among its competing phases.", "r²SCAN can give a metal moments that are too large, or that the real one lacks, and can choose the wrong order.", "r²SCAN's large moments on Mn made several metals' volumes over 5% too large in our tests."], "structure": {"cell": {"a": 3.096, "c": 5.945}, "sites": [["Mn", "2g", 0, 0, 0.2254], ["Co", "1c", 0.5, 0.5, 0], ["Au", "1d", 0.5, 0.5, 0.5]], "relaxed_in": "r²SCAN", "starting_structure": "a calculated one from the Alexandria database"}, "values": {"is_altermagnet": false, "largest_spin_moment_within_a_sphere_μB": 3.79}, "ground_state": {"method": "r²SCAN", "program": "dft", "energy_above_hull_meV_per_atom": 14, "magnetic_order": "antiferromagnetic"}, "notes_on_the_results": {"notes": ["In the calculated order, spins are parallel out to 3.10 Å, and opposed in all of the Mn–Mn pairs at 3.26 Å and in none at 4.09 Å. The real crystal's pattern can be another.", "It isn't an altermagnet, since a translation takes one spin's atoms to the other's, which makes the two spins' bands the same at every k-point. None of the orders that were searched is one."]}}